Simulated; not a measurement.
{"formula": "AlAs", "crystal": "AlAs", "space_group": "F-43m", "property": "how much a point defect lowers the lattice thermal conductivity", "of": {"defect": "F between the atoms", "charge": -1, "unpaired_electrons": 0, "masses_amu": {"F": 19.0}, "1e20_per_cm3_as_percent_of_the_atoms": 0.23}, "series": ["Defects between the atoms in AlAs, at a charge of −1, as scatterers of heat", "F between the atoms in AlAs, at each charge, as a scatterer of heat", "F between the atoms in different crystals, at a charge of −1, as a scatterer of heat"], "method": {"programs": "VASP 6.6.1 for the forces, phono3py 4.13 for three-phonon scattering and the Boltzmann equation, FourPhonon 1.3 for four-phonon scattering, and our own scripts for the sum over the three lowest branches, isotope scattering (by Tamura's formula), relaxations, force constants and T-matrix", "steps": ["The defect's spin and starting structure were taken from a separate search of ours in VASP, among several structures. By that search's energies in r²SCAN, set against HSE06's band edges, this is its stable charge for Fermi levels from 0.42 to 2.09 eV above the valence-band top, in a gap of 2.09 eV.", "It was relaxed in r²SCAN in supercells of 64 and 216 sites, and from r²SCAN's structure in HSE06 and in PBEsol in 64, each at that method's own lattice constants, in a uniform background charge. Since one k-point can distort a defect in the small supercell, r²SCAN relaxed it there with 4 symmetric ones, and the force that one alone then leaves was taken out of the other two methods' relaxations. Its distances and stretching constants are given for the large supercell in r²SCAN, and for the small one in the other two.", "In each of those, force constants were calculated for the guest and its first neighbours, and for any far-moved or spin-bearing atoms and their neighbours, by moves of ±0.02 Å, with symmetry used for equivalent atoms. HSE06 and PBEsol take the change from the small supercell to the large one from r²SCAN. Further out, to about 11 Å, the change in the force constants comes from the defect's strain and the pure crystal's third-order constants.", "Each phonon's rate of scattering is the T-matrix's, which holds to all orders for one defect in an endless crystal (after Mingo and others, 2010). It's averaged over the defect's orientations, multiplied by the concentration, and added to the phonon's other rates. A rate that is given for a frequency is a weighted mean over the phonons within about 12% of it, each scaled to it as the fourth power (or within about 20% and as the square, for the pure crystal's). So near a sharp resonance it can be far from the rate at that very frequency. Mass and bonds interfere, so their separate parts don't add up to the whole. A resonance here is a frequency at which one scattering channel's phase shift rises through an odd multiple of π/2, where that channel scatters as strongly as it can. It may be sharp or very broad, and is counted only if the shift goes on by at least 0.1π before it falls back. The shifts are found with the crystal's spectrum smoothed over about 0.2% of its highest frequency, so a resonance that needs a sharper feature of that spectrum, such as a flat band's edge, isn't counted. In 200 tests on coarser grids of frequencies and wavevectors, 96% gave the same result within 3%. In the others the lowest resonance moved by up to 60%, or was found on only one grid.", "The pure crystal was relaxed in each method, at 0 K and with no thermal expansion. HSE06's was relaxed in r²SCAN with the hybrid's change in the forces and stress added, as found in a supercell of 64 atoms.", "Its harmonic force constants come from moving each atom by ±0.02 Å, in r²SCAN in a supercell of 216 atoms. HSE06's and PBEsol's are those, plus the method's own difference from r²SCAN in 64 atoms. Each supercell has one k-point, away from Γ, and a cutoff of 420 eV. The dipoles' long-range part has VASP's Born charges in PBEsol, and the electronic permittivity in r²SCAN from our DFT code. It's multiplied by 0.99 in HSE06 and 0.89 in PBEsol, as fitted to their distant force constants.", "Its third- and fourth-order constants were fitted to the forces in small, randomly shaken supercells, in r²SCAN and in PBEsol. HSE06 has no fit of its own. It takes r²SCAN's, with the third order multiplied by 1.01, the ratio of the two methods' cubic forces in one shaken supercell.", "The conductivity is the lattice's alone, with three-phonon, four-phonon and natural isotope scattering, and is a mean over directions unless one is named. Relaxation times were summed over a mesh of 29,791 wavevectors, except in the three lowest branches, which our own script summed over 6,000 distinct ones that crowd towards Γ. There the three- and four-phonon rates are interpolated, with the three-phonon ones near Γ calculated on meshes two and four times as fine. For longer waves than were calculated, both are taken to fall as the square of the frequency. What the full solution of the Boltzmann equation adds to the relaxation times' result was taken from a mesh of 9,261 wavevectors, and the tunnelling between branches was added."], "known_error": "This method missed our pass mark against measurements at 300 K. For 11 impurities that give few free carriers, r²SCAN's added thermal resistivity is typically off by a factor of 1.6, either way, where the mark was 1.5. The worst three are off by 2.5 to 3, and the conductivity itself typically by 22%. Of 21 pairs of their samples that differ clearly, 15 are in the right order. A twelfth impurity gave no result. No interstitial is in that check. It's much worse for dopants that give free carriers. For five in Si, 3C-SiC and GaN, the measured added resistivity is typically four times r²SCAN's, and can be far more, probably because the carriers' own scattering is left out. So these values aren't those of a crystal with that many free carriers. The change in the force constants is cut off beyond the nearest atoms, in every method alike. Against r²SCAN's own forces for a frozen sound wave, on ten dopants, that put the bonds' part of the scattering off by about 10% in the middle of the acoustic band, and by a typical factor of 1.5 (2.7 at worst) at the lowest frequencies tested, either way. Against published calculations of 12 defects, r²SCAN's added resistivity is within 40% for nine. For three shallow dopants it's about two to four times smaller than theirs, which we haven't explained."}, "results": {"r²SCAN": {"mean_conductivity_at_300_K_without_free_carriers_W_per_m_K": {"pure": 99.9, "1e17 per cm³": 99.7, "1e18 per cm³": 97.8, "1e19 per cm³": 83.2, "1e20 per cm³": 45.1, "1e21 per cm³": 17.3}, "defects_per_cm3_that_lower_it_by": {"a tenth": 5.2e+18, "half": 7.5e+19}, "with_1e20_defects_per_cm3": {"fall_at_300_K_percent": 55, "added_thermal_resistivity_at_300_K_m_K_per_kW": 12, "conductivity_at_300_K_with_part_of_the_scattering_W_per_m_K": {"the change of the bonds alone, as if the guest had no mass": 47.8}, "other_conductivities_W_per_m_K": {"at 200 K": {"pure": 173, "with_defects": 63.4}, "at 400 K": {"pure": 68.4, "with_defects": 35.7}, "at 600 K": {"pure": 39.9, "with_defects": 25.3}, "with boundaries that limit free paths to 20 nm, at 300 K": {"pure": 9.52, "with_defects": 7.19}, "with boundaries that limit free paths to 100 nm, at 300 K": {"pure": 27.6, "with_defects": 15.5}, "with boundaries that limit free paths to 1000 nm, at 300 K": {"pure": 68.7, "with_defects": 29.8}}, "below_which_half_of_the_heat_is_carried_by_relaxation_times_at_300_K": {"frequency_THz": {"pure": 2.5}, "free_path_nm": {"pure": 350}}, "mean_scattering_rates_of_phonons_at_300_K_per_ns": {"0.5 THz": {"by_the_defects": 0.017, "by_their_bonds_alone": 0.016, "in_the_pure_crystal": 1.0}, "1 THz": {"by_the_defects": 0.3, "by_their_bonds_alone": 0.28, "in_the_pure_crystal": 3.3}, "1.5 THz": {"by_the_defects": 1.9, "by_their_bonds_alone": 1.8, "in_the_pure_crystal": 4.8}, "2 THz": {"by_the_defects": 11, "by_their_bonds_alone": 9.2, "in_the_pure_crystal": 7.1}, "3 THz": {"by_the_defects": 59, "by_their_bonds_alone": 57, "in_the_pure_crystal": 18}, "4 THz": {"by_the_defects": 52, "by_their_bonds_alone": 45, "in_the_pure_crystal": 54}}}, "lowest_resonance": {"frequency_THz": 2.3}, "the_guest's_neighbours": [{"to": "2 Al", "distance_Å": 1.96, "stretching_constant_eV_per_Å2": 1.3}, {"to": "2 Al", "distance_Å": 2.62, "stretching_constant_eV_per_Å2": -1.0}, {"to": "1 As", "distance_Å": 2.78, "stretching_constant_eV_per_Å2": 3.4}, {"to": "4 As", "distance_Å": 2.93, "stretching_constant_eV_per_Å2": 2.1}, {"to": "1 As", "distance_Å": 3.13, "stretching_constant_eV_per_Å2": 1.0}], "principal_stiffnesses_against_moving_that_atom_alone_eV_per_Å2": {"F": [3.6, 6.0, 6.5]}}, "HSE06": {"mean_conductivity_at_300_K_without_free_carriers_W_per_m_K": {"pure": 99.6, "1e17 per cm³": 99.4, "1e18 per cm³": 97.4, "1e19 per cm³": 82.8, "1e20 per cm³": 44.4, "1e21 per cm³": 16.7}, "defects_per_cm3_that_lower_it_by": {"a tenth": 5.2e+18, "half": 7.3e+19}, "with_1e20_defects_per_cm3": {"fall_at_300_K_percent": 55, "added_thermal_resistivity_at_300_K_m_K_per_kW": 13, "conductivity_at_300_K_with_part_of_the_scattering_W_per_m_K": {"the change of the bonds alone, as if the guest had no mass": 47.1}, "other_conductivities_W_per_m_K": {"at 200 K": {"pure": 173, "with_defects": 62.2}, "at 400 K": {"pure": 68.3, "with_defects": 35.2}, "at 600 K": {"pure": 40.2, "with_defects": 25.1}, "with boundaries that limit free paths to 20 nm, at 300 K": {"pure": 9.58, "with_defects": 7.14}, "with boundaries that limit free paths to 100 nm, at 300 K": {"pure": 27.6, "with_defects": 15.3}, "with boundaries that limit free paths to 1000 nm, at 300 K": {"pure": 68.2, "with_defects": 29.2}}, "below_which_half_of_the_heat_is_carried_by_relaxation_times_at_300_K": {"frequency_THz": {"pure": 2.5}, "free_path_nm": {"pure": 360}}, "mean_scattering_rates_of_phonons_at_300_K_per_ns": {"0.5 THz": {"by_the_defects": 0.017, "by_their_bonds_alone": 0.016, "in_the_pure_crystal": 1.1}, "1 THz": {"by_the_defects": 0.31, "by_their_bonds_alone": 0.29, "in_the_pure_crystal": 3.3}, "1.5 THz": {"by_the_defects": 2.0, "by_their_bonds_alone": 1.8, "in_the_pure_crystal": 4.5}, "2 THz": {"by_the_defects": 16, "by_their_bonds_alone": 12, "in_the_pure_crystal": 7.2}, "3 THz": {"by_the_defects": 65, "by_their_bonds_alone": 62, "in_the_pure_crystal": 19}, "4 THz": {"by_the_defects": 53, "by_their_bonds_alone": 46, "in_the_pure_crystal": 46}}}, "lowest_resonance": {"frequency_THz": 2.3}, "the_guest's_neighbours": [{"to": "2 Al", "distance_Å": 1.97, "stretching_constant_eV_per_Å2": 1.0}, {"to": "2 Al", "distance_Å": 2.62, "stretching_constant_eV_per_Å2": -1.0}, {"to": "1 As", "distance_Å": 2.78, "stretching_constant_eV_per_Å2": 3.2}, {"to": "4 As", "distance_Å": 2.93, "stretching_constant_eV_per_Å2": 2.0}, {"to": "1 As", "distance_Å": 3.12, "stretching_constant_eV_per_Å2": 1.0}], "principal_stiffnesses_against_moving_that_atom_alone_eV_per_Å2": {"F": [3.5, 5.7, 5.8]}}, "PBEsol": {"mean_conductivity_at_300_K_without_free_carriers_W_per_m_K": {"pure": 70.6, "1e17 per cm³": 70.5, "1e18 per cm³": 69.4, "1e19 per cm³": 61.0, "1e20 per cm³": 34.8, "1e21 per cm³": 13.5}, "defects_per_cm3_that_lower_it_by": {"a tenth": 6.8e+18, "half": 9.6e+19}, "with_1e20_defects_per_cm3": {"fall_at_300_K_percent": 51, "added_thermal_resistivity_at_300_K_m_K_per_kW": 15, "conductivity_at_300_K_with_part_of_the_scattering_W_per_m_K": {"the change of the bonds alone, as if the guest had no mass": 36.4}, "other_conductivities_W_per_m_K": {"at 200 K": {"pure": 122, "with_defects": 48.9}, "at 400 K": {"pure": 48.3, "with_defects": 27.3}, "at 600 K": {"pure": 28.2, "with_defects": 19.0}, "with boundaries that limit free paths to 20 nm, at 300 K": {"pure": 8.2, "with_defects": 6.19}, "with boundaries that limit free paths to 100 nm, at 300 K": {"pure": 21.5, "with_defects": 12.5}, "with boundaries that limit free paths to 1000 nm, at 300 K": {"pure": 47.8, "with_defects": 22.7}}, "below_which_half_of_the_heat_is_carried_by_relaxation_times_at_300_K": {"frequency_THz": {"pure": 2.1}, "free_path_nm": {"pure": 310}}, "mean_scattering_rates_of_phonons_at_300_K_per_ns": {"0.5 THz": {"by_the_defects": 0.026, "by_their_bonds_alone": 0.025, "in_the_pure_crystal": 1.4}, "1 THz": {"by_the_defects": 0.51, "by_their_bonds_alone": 0.48, "in_the_pure_crystal": 3.4}, "1.5 THz": {"by_the_defects": 6.2, "by_their_bonds_alone": 4.8, "in_the_pure_crystal": 5.1}, "2 THz": {"by_the_defects": 33, "by_their_bonds_alone": 46, "in_the_pure_crystal": 14}, "3 THz": {"by_the_defects": 64, "by_their_bonds_alone": 62, "in_the_pure_crystal": 35}, "4 THz": {"by_the_defects": 54, "by_their_bonds_alone": 49, "in_the_pure_crystal": 43}}}, "lowest_resonance": {"frequency_THz": 1.8}, "the_guest's_neighbours": [{"to": "2 Al", "distance_Å": 1.99, "stretching_constant_eV_per_Å2": 1.0}, {"to": "2 Al", "distance_Å": 2.6, "stretching_constant_eV_per_Å2": -1.0}, {"to": "1 As", "distance_Å": 2.81, "stretching_constant_eV_per_Å2": 2.8}, {"to": "4 As", "distance_Å": 2.93, "stretching_constant_eV_per_Å2": 1.8}, {"to": "1 As", "distance_Å": 3.1, "stretching_constant_eV_per_Å2": 1.0}], "principal_stiffnesses_against_moving_that_atom_alone_eV_per_Å2": {"F": [3.0, 5.0, 5.5]}}}, "agreement": "At 300 K, 1e20 of these defects per cm³ lower the mean conductivity by 55% in r²SCAN, 55% in HSE06 and 51% in PBEsol. So the methods agree closely on the added resistivity, whose largest value is 1.20 times the smallest. The lowest resonance is at 2.3 THz in r²SCAN, 2.3 THz in HSE06 and 1.8 THz in PBEsol.", "structure": {"host": {"cell_in_Å": {"r²SCAN": {"a": 5.677}, "HSE06": {"a": 5.676}, "PBEsol": {"a": 5.682}}, "sites_in_r²SCAN": [["Al", "4a", 0.0, 0.0, 0.0], ["As", "4c", 0.25, 0.25, 0.25]], "starting_structure": "a measured one from the Crystallography Open Database"}, "the_guest's_place_in_r²SCAN_as_fractions_of_the_cell": [0.25, 0.301, 0.75], "nearby_atoms_in_r²SCAN_in_Å_from_the_guest_with_x_along_a_and_y_in_the_plane_of_a_and_b": [["F", 0.0, 0.0, 0.0], ["Al", 1.2, 0.99, 1.2], ["Al", -1.2, 0.99, -1.2], ["Al", -1.42, -1.68, 1.42], ["Al", 1.42, -1.69, -1.42], ["As", 0.0, 2.78, 0.0], ["As", -0.02, -0.31, 2.92], ["As", -2.92, -0.31, 0.03], ["As", 2.92, -0.31, -0.02], ["As", 0.02, -0.31, -2.92], ["As", 0.0, -3.13, 0.0]]}, "notes": {"on all the methods": ["These values are for this defect alone, spread at random, with no clusters or precipitates. The higher concentrations may be far more than the crystal can dissolve.", "A charged defect comes with free carriers or with other defects that balance its charge, and their own scattering is left out, as is any heat that carriers conduct. For a shallow dopant, the free carriers can scatter more than the dopant does.", "The charge's pull on the ions is included only within the supercell. In 16 tests in r²SCAN, carrying it on to 11 Å by Coulomb's law typically raised the added resistivity by about 10% (from −4 to +21%), so it's probably a little low here, unless other charges screen that pull. The rates at the lowest frequencies typically rose by half, and at most nearly threefold, while some others fell. In 56 more tests it moved the lowest resonance by over 10% in about a tenth, and at most by a factor of two.", "Spin–orbit coupling is left out.", "In r²SCAN, the added resistivity at 1e20 per cm³ changes by 0.85% without the finest mesh of wavevectors, by relaxation times.", "The pure crystal's own force constants and scattering rates were calculated once beforehand, in 100 core-hours, which the runs below leave out.", "VASP prints its BRMIX warning once in a charged cell's first, rough run, since that starts from neutral atoms' density. That one is harmless."]}, "run_times": ["r²SCAN relaxation in VASP, 2 runs (65 to 217 atoms): 756 to 1,022 s each on 32 vCPUs (AMD EPYC).", "r²SCAN relaxation in VASP (65 atoms): 70 s on 16 vCPUs (AMD EPYC).", "r²SCAN force constants in VASP (65 atoms): 1,329 s on 16 vCPUs (AMD EPYC).", "the change in the force constants, and the supercell's stability, 8 runs: 1 to 2 s each on 4 vCPUs (AMD EPYC, Intel Xeon).", "r²SCAN force constants in VASP, 6 runs (217 atoms): 958 to 2,625 s each on 32 vCPUs (AMD EPYC).", "the change in the force constants, matched between the supercells, 3 runs: 1 to 2 s each on 4 vCPUs (Intel Xeon).", "the T-matrix, and the Boltzmann equation in phono3py, 3 runs: 304 to 399 s each on 16 vCPUs (AMD EPYC, Intel Xeon).", "the scattering's phase shifts, for any resonances, 3 runs: 63 to 78 s each on 16 vCPUs (AMD EPYC, Intel Xeon).", "HSE06 relaxation in VASP (65 atoms): 290 s on 16 vCPUs (AMD EPYC).", "HSE06 force constants in VASP, 2 runs (65 atoms): 1,047 to 1,875 s each on 16 vCPUs (Intel Xeon).", "PBEsol relaxation in VASP (65 atoms): 79 s on 16 vCPUs (AMD EPYC).", "PBEsol force constants in VASP (65 atoms): 534 s on 16 vCPUs (AMD EPYC)."]}